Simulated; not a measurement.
{"formula": "Al2(CN2)3", "space_group": "R-3c", "property": "phonon spectrum", "method": {"name": "harmonic phonons by finite displacements in r²SCAN", "program": "The DFT code for the forces and phonopy 4.13 for the interpolation, with our own scripts for the force constants and sums", "known_error": "In our tests of r²SCAN on insulators without moments, the highest optical frequency at Γ, without any longitudinal shift, was typically 1.3% from the measured one (91 crystals) and the entropy at 298 K 1.2% (62), with nine in ten within about 6 and 4%, but one soft polar mode was 30% too low."}, "notes": ["The force constants are from frozen waves at 4 distinct wavevectors, on a superlattice that is at least 10 Å across.", "The LO–TO splitting is from Born charges and ε∞ found by perturbation theory with r²SCAN.", "The sums over the modes are given whether or not the crystal survives to each temperature, and leave out anharmonicity and thermal expansion.", "An instability between the calculated wavevectors could be missed, as could a weak one to a uniform strain.", "The Debye temperature is that of a Debye spectrum with the same mean frequency, and can lie far from the usual one, which rests on the sound waves.", "The dispersion's lines are in the reciprocal axes of the conventional cell, and run from Γ up to the wave that doubles the primitive cell. A point with * is interpolated, which is least sure for the lowest branches, and can make a real mode imaginary. At ζ = 0 the longitudinal modes have their shift for that direction.", "Wavevectors q are in the reciprocal axes of the conventional cell.", "The remaining notes are on the crystal's structure and ground state.", "The gap in r²SCAN is typically 20 to 30% too narrow, by our tests."], "values": {"has_imaginary_modes": false, "highest_frequency_cm-1": 2316, "optical_frequencies_at_gamma_cm-1": [86, 86, 187, 187, 230, 234, 234, 239, 251, 251, 258, 285, 300, 300, 318, 320, 348, 348, 356, 356, 370, 370, 393, 393, 407, 407, 409, 427, 427, 440, 440, 457, 466, 467, 490, 490, 497, 500, 526, 663, 663, 665, 665, 683, 684, 730, 730, 732, 732, 758, 758, 1362, 1362, 1380, 1399, 1399, 1409, 2092, 2092, 2105, 2105, 2174, 2316], "frequencies_at_zone_boundary_cm-1": {"q = (0, 0, 3/2)": [58, 58, 58, 58, 208, 208, 208, 208, 217, 217, 256, 256, 298, 298, 298, 298, 309, 309, 331, 331, 352, 352, 352, 352, 402, 402, 402, 402, 412, 412, 412, 412, 440, 440, 440, 440, 457, 457, 485, 485, 622, 622, 664, 664, 664, 664, 684, 684, 730, 730, 730, 730, 758, 758, 1381, 1381, 1381, 1381, 1395, 1395, 2098, 2098, 2098, 2098, 2314, 2314], "q = (0, 1/2, 1)": [110, 112, 162, 192, 193, 209, 228, 230, 235, 241, 243, 252, 261, 263, 271, 293, 294, 298, 307, 328, 344, 350, 356, 368, 377, 390, 391, 400, 415, 429, 429, 430, 434, 436, 438, 454, 468, 487, 497, 500, 505, 513, 662, 663, 676, 677, 679, 683, 734, 735, 737, 740, 760, 763, 1366, 1382, 1384, 1386, 1386, 1402, 2097, 2131, 2148, 2150, 2171, 2204], "q = (1/2, 0, 1/2)": [111, 111, 146, 146, 210, 210, 224, 224, 241, 241, 248, 248, 264, 264, 285, 285, 294, 294, 322, 322, 346, 346, 351, 351, 386, 386, 410, 410, 419, 419, 430, 430, 442, 442, 446, 446, 470, 470, 497, 497, 511, 511, 662, 662, 676, 676, 681, 681, 733, 733, 739, 739, 765, 765, 1366, 1366, 1384, 1384, 1403, 1403, 2115, 2115, 2126, 2126, 2201, 2201]}, "dispersion_cm-1": {"(ζ, 0, 0)": {"ζ = 0": [0, 0, 0, 86, 86, 187, 187, 230, 234, 234, 239, 251, 251, 258, 285, 300, 300, 318, 320, 348, 348, 356, 358, 370, 393, 393, 404, 407, 409, 416, 427, 440, 440, 457, 466, 467, 490, 490, 495, 497, 500, 526, 663, 663, 665, 683, 684, 691, 730, 730, 732, 758, 758, 769, 1362, 1362, 1380, 1399, 1399, 1409, 2092, 2105, 2105, 2105, 2174, 2316], "ζ = 3/4*": [83, 103, 132, 146, 166, 197, 205, 206, 220, 221, 243, 254, 282, 288, 302, 310, 312, 318, 324, 326, 337, 345, 361, 364, 378, 383, 387, 405, 414, 416, 417, 433, 440, 444, 454, 454, 463, 471, 488, 498, 546, 552, 664, 664, 673, 679, 680, 682, 732, 732, 733, 743, 760, 761, 1368, 1376, 1385, 1385, 1395, 1398, 2093, 2102, 2114, 2133, 2226, 2269], "ζ = 3/2": [110, 112, 162, 192, 193, 209, 228, 230, 235, 241, 243, 252, 261, 263, 271, 293, 294, 298, 307, 328, 344, 350, 356, 368, 377, 390, 391, 400, 415, 429, 429, 430, 434, 436, 438, 454, 468, 487, 497, 500, 505, 513, 662, 663, 676, 677, 679, 683, 734, 735, 737, 740, 760, 763, 1366, 1382, 1384, 1386, 1386, 1402, 2097, 2131, 2148, 2150, 2171, 2204]}, "(ζ, ζ, 0)": {"ζ = 0": [0, 0, 0, 86, 86, 187, 187, 230, 234, 234, 239, 251, 251, 258, 285, 300, 300, 318, 320, 348, 348, 356, 358, 370, 393, 393, 404, 407, 409, 416, 427, 440, 440, 457, 466, 467, 490, 490, 495, 497, 500, 526, 663, 663, 665, 683, 684, 691, 730, 730, 732, 758, 758, 769, 1362, 1362, 1380, 1399, 1399, 1409, 2092, 2105, 2105, 2105, 2174, 2316], "ζ = 1/3*": [151, 162, 181, 181, 184, 200, 206, 209, 219, 221, 237, 237, 271, 274, 278, 288, 302, 317, 318, 322, 331, 351, 363, 373, 378, 383, 399, 401, 402, 414, 426, 431, 435, 441, 451, 458, 471, 476, 487, 497, 513, 513, 661, 661, 677, 677, 681, 681, 735, 735, 738, 738, 763, 763, 1366, 1375, 1376, 1393, 1394, 1403, 2109, 2127, 2133, 2157, 2178, 2184], "ζ = 1/2": [110, 112, 162, 192, 193, 209, 228, 230, 235, 241, 243, 252, 261, 263, 271, 293, 294, 298, 307, 328, 344, 350, 356, 368, 377, 390, 391, 400, 415, 429, 429, 430, 434, 436, 438, 454, 468, 487, 497, 500, 505, 513, 662, 663, 676, 677, 679, 683, 734, 735, 737, 740, 760, 763, 1366, 1382, 1384, 1386, 1386, 1402, 2097, 2131, 2148, 2150, 2171, 2204]}, "(0, 0, ζ)": {"ζ = 0": [0, 0, 0, 86, 86, 187, 187, 231, 234, 234, 239, 251, 251, 258, 285, 300, 300, 318, 320, 348, 348, 356, 356, 370, 370, 393, 393, 407, 407, 427, 427, 440, 440, 457, 466, 467, 490, 490, 490, 497, 526, 653, 663, 663, 665, 665, 683, 685, 730, 730, 732, 732, 758, 758, 1362, 1362, 1380, 1399, 1399, 1409, 2092, 2092, 2105, 2105, 2310, 2316], "ζ = 3/4*": [32, 32, 78, 78, 136, 194, 194, 223, 223, 231, 232, 266, 273, 273, 293, 302, 302, 315, 316, 352, 352, 358, 358, 368, 368, 403, 403, 409, 409, 419, 422, 422, 437, 437, 457, 461, 473, 473, 477, 489, 579, 646, 663, 663, 665, 665, 683, 684, 730, 730, 731, 731, 758, 758, 1368, 1368, 1384, 1394, 1394, 1405, 2094, 2094, 2103, 2103, 2311, 2316], "ζ = 3/2": [58, 58, 58, 58, 208, 208, 208, 208, 217, 217, 256, 256, 298, 298, 298, 298, 309, 309, 331, 331, 352, 352, 352, 352, 402, 402, 402, 402, 412, 412, 412, 412, 440, 440, 440, 440, 457, 457, 485, 485, 622, 622, 664, 664, 664, 664, 684, 684, 730, 730, 730, 730, 758, 758, 1381, 1381, 1381, 1381, 1395, 1395, 2098, 2098, 2098, 2098, 2314, 2314]}}, "density_of_states": {"bin_width_cm-1": 200, "percent_of_modes": [9, 32, 23, 18, 0, 0, 8, 1, 0, 0, 7, 2]}, "mean_frequency_cm-1": 664, "mean_frequency_by_element_cm-1": {"Al": 364, "C": 903, "N": 644}, "debye_temperature_of_the_mean_frequency_K": 1273, "widest_gap_cm-1": 681, "branch_groups": [{"branches": 42, "range_cm-1": [0, 653], "kinetic_energy_percent": {"N": 55, "Al": 28, "C": 17}}, {"branches": 6, "range_cm-1": [661, 691], "kinetic_energy_percent": {"C": 55, "N": 44}}, {"branches": 6, "range_cm-1": [730, 770], "kinetic_energy_percent": {"C": 53, "N": 46}}, {"branches": 6, "range_cm-1": [1362, 1409], "kinetic_energy_percent": {"N": 100}}, {"branches": 6, "range_cm-1": [2090, 2316], "kinetic_energy_percent": {"C": 71, "N": 29}}], "zero_point_energy_meV_per_atom": 123.5, "vibrational_free_energy_meV_per_atom": {"50 K": 123, "100 K": 123, "200 K": 118, "298 K": 109, "600 K": 51, "1000 K": -73}, "vibrational_entropy_J_per_K_mol_atoms": {"50 K": 0.3, "100 K": 1.8, "200 K": 6.9, "298 K": 11.9, "600 K": 24.1, "1000 K": 35.0}, "isochoric_heat_capacity_J_per_K_mol_atoms": {"50 K": 0.9, "100 K": 4.1, "200 K": 10.7, "298 K": 14.6, "600 K": 19.9, "1000 K": 22.4}, "isochoric_specific_heat_at_298_K_J_per_g_K": 0.925, "mean_on_site_force_constant_N_per_m": {"Al": 241, "C": 945, "N": 568}, "rms_displacement_along_one_axis_at_298_K_Å": {"Al": 0.071, "C": 0.076, "N": 0.084}, "rms_displacement_along_one_axis_at_0_K_Å": {"Al": 0.046, "C": 0.054, "N": 0.057}, "rms_displacement_by_axis_at_298_K_Å": {"Al": {"c": 0.062, "perpendicular to c": 0.075}, "C": {"c": 0.066, "perpendicular to c": 0.08}, "N": {"c": 0.068, "perpendicular to c": 0.091}}}, "structure": {"cell": {"a": 5.429, "c": 27.472}, "sites": [["Al", "12c", 0, 0, 0.1652], ["C", "18e", 0.3137, 0, 0.25], ["N", "36f", 0.001, 0.3874, 0.54]], "relaxed_in": "r²SCAN", "starting_structure": "a calculated one from the Alexandria database"}, "ground_state": {"method": "r²SCAN", "program": "dft", "energy_above_hull_meV_per_atom": 70, "magnetic_order": "none"}, "notes_on_the_results": {"notes": ["The optical frequencies at Γ are without the shift of the longitudinal modes, which takes none above the highest.", "The zone's boundary is listed only where a wave doubles the cell. The softest mode there has 54% of its kinetic energy on N, 32% on Al and 13% on C, and moves the atoms mostly perpendicular to c."]}, "run_times": {"this_property": ["r²SCAN single point (22 atoms, 128 k-points): 18 s on 4 vCPUs (AMD EPYC).", "r²SCAN single point, 52 runs: from 9 s (22 atoms, 128 k-points) to 29 s (44 atoms, 64 k-points) on 16 vCPUs, summing to 18 min.", "r²SCAN DFPT permittivity and Born charges with their ground state (22 atoms, 49 k-points, further k-points of its own for the field's response): 12 s on 16 vCPUs (AMD EPYC).", "phonopy, phonon spectrum and thermal properties from given force constants (22 atoms): 20 s on 4 vCPUs (Intel Xeon).", "phonopy, phonon density of states from given force constants (22 atoms): 8 s on 4 vCPUs (Intel Xeon).", "phonopy, phonon dispersion from given force constants (22 atoms): 2 s on 4 vCPUs (Intel Xeon).", "Together these used 4.8 vCPU-hours."]}}